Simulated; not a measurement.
{"formula": "MgCo4As2", "space_group": "P4_2/mnm", "property": "relaxed structure and formation energy", "method": {"name": "r²SCAN", "program": "dft", "known_error": "On magnetic metals in our tests, it missed measured formation enthalpies by 0.08 eV per atom and volumes by 2% on average. Its competing phases and elements may have used any of our builds. Put on one zero, their energies agreed within 0.13 meV per atom in nine of ten, but about one magnetic run in fifty ended in another state."}, "notes": ["A learned potential took the relaxation's first steps, and DFT finished it. No distortion of lower symmetry was looked for, except any that an order of spins or orbitals brings, so the crystal may be unstable against one.", "The hull is built from a list of measured and predicted phases of these elements, in the same method. Most of those were relaxed by a learned potential and then loosely by DFT, which in a few left the potential's cell as it was.", "In our tests the cohesive energies of 22 transition metals missed by 0.4 eV per atom on average, and a compound carries its elements' errors in proportion.", "The states at the Fermi level are averaged over about 0.1 eV.", "Our list of phases has no other structure of this formula, so none was compared.", "r²SCAN puts the magnetic metals Cr, Fe and Co too low in energy beside many of their compounds, so one that has been made can seem unstable, most of all where that element is among its competing phases. In our tests, the formation energies of CoSb, Co₂P, Zr₂Co, HfCo₂, FeGe, FeSi and Cr₃Si lay about 0.1 to 0.2 eV per atom above measured ones, but those of Pt's alloys with Cr or Fe (CrPt₃, FePt, FePt₃ and Fe₃Pt) lay about as far below.", "r²SCAN can give a metal moments that are too large, or that the real one lacks, and can choose the wrong order."], "structure": {"cell": {"a": 7.057, "c": 3.749}, "sites": [["Mg", "2a", 0, 0, 0], ["Co", "8i", 0.1529, 0.5855, 0], ["As", "4f", 0.2795, 0.2795, 0]], "relaxed_in": "r²SCAN", "before_relaxation": {"source": "a calculated one from the Alexandria database", "space_group": "P4_2/mnm", "cell": {"a": 7.144, "c": 3.638}, "sites": [["Mg", "2a", 0, 0, 0], ["Co", "8i", 0.1579, 0.5749, 0], ["As", "4f", 0.2687, 0.2687, 0]]}}, "values": {"formation_energy_eV_per_atom": -0.105, "energy_above_hull_meV_per_atom": 164, "cohesive_energy_eV_per_atom": 3.87, "band_gap_eV": 0.0, "states_at_fermi_level_per_eV_per_atom": 0.6, "unenhanced_sommerfeld_coefficient_mJ_per_K2_per_mol_of_atoms": 1.4, "density_g_per_cm3": 7.29, "volume_Å3_per_atom": 13.33, "magnetic_order": "ferromagnetic", "kind_of_order_is_decided_in_this_method": true, "net_moment_μB_per_formula_unit": 4.96, "dimensions_of_bonding": 3, "is_polar": false, "nearest_neighbours_Å": {"Co–As": 2.34, "Mg–As": 2.79}, "neighbours": {"Mg": "6 As (2 at 2.79 and 4 at 2.89 Å) [MgAs₆ octahedron, angles 81 to 99°]", "Co": "3 As (1 at 2.34 and 2 at 2.37 Å) and 6 Co (1 at 2.47, 4 at 2.56 and 1 at 2.61 Å) [1 more As at 3.20 Å]", "As": "6 Co (2 at 2.34 and 4 at 2.37 Å) and 3 Mg (1 at 2.79 and 2 at 2.89 Å)"}, "shortest_distances_of_other_pairs_Å": {"Mg–Co": 3.12, "Mg–Mg": 3.75}, "lowest_mixture_of_other_formulas": [{"formula": "Co", "share_of_atoms": 0.476}, {"formula": "CoAs2", "space_group": "P2_1/c", "share_of_atoms": 0.286, "formation_energy_eV_per_atom": -0.277, "structure_is_from": "the Materials Project"}, {"formula": "Mg3As2", "space_group": "Ia-3", "share_of_atoms": 0.238, "formation_energy_eV_per_atom": -0.794, "structure_is_from": "the Materials Project"}], "energy_above_that_mixture_meV_per_atom": 164}, "notes_on_the_results": {"notes": ["Through its 6 As, Mg shares edges with 2 Mg and 12 Co, and corners with 8 Mg (Mg–As–Mg 140°) and 12 Co. Through its 3 As, Co shares edges with 3 Mg and 1 Co, and corners with 3 Mg and 13 Co (Co–As–Co 66 to 149°).", "The formation energy is relative to hcp Mg, ferromagnetic fcc Co (lower in r²SCAN than its usual form) and black As (not its usual form)."]}, "run_times": {"relaxation_and_ground_state": ["The learned potential PET-OMat, first guess at the structure, which DFT may not use (14 atoms): 12 s on 4 vCPUs (AMD EPYC).", "r²SCAN single point, 5 runs: from 19 s (14 atoms, 224 k-points, light settings) to 47 s (14 atoms, 256 k-points, spin-polarised, light settings) on 4 vCPUs (Intel Xeon), summing to 2.9 min.", "r²SCAN single point, 22 runs (spin-polarised): from 13 s (14 atoms, 224 k-points, light settings) to 1.7 min (28 atoms, 240 k-points) on 16 vCPUs, summing to 14 min.", "r²SCAN relaxation, 6 runs (spin-polarised): from 25 s (14 atoms, 216 k-points, 6 steps) to 2.9 min (28 atoms, 108 k-points, 8 steps) on 16 vCPUs (Intel Xeon), summing to 8.3 min.", "r²SCAN single point with band energies (14 atoms, 504 k-points, bands at 138 k-points, spin-polarised): 43 s on 16 vCPUs (Intel Xeon).", "Together these used 6.4 vCPU-hours."]}}